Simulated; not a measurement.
{"formula": "BiInSe3", "space_group": "Pnma", "property": "Bader charges", "method": {"name": "r²SCAN+rVV10, with Bader's analysis of the density", "program": "our DFT code", "known_error": "In our tests on over 100 crystals, our DFT code's and VASP's mean charges of an element differed by 0.01 e in the median, and by about 0.3 e at most, in perchlorates, where our DFT code's match a calculation with all the electrons."}, "notes": ["Sites are numbered by element in the order of the structure's list, and are given only where an element's atoms differ by 0.05 e or more.", "A Bader charge is not an oxidation state: in a salt it's usually smaller, and in an alloy it also counts how the atoms share the space.", "Our own script averages the atoms' charges, and gives any maximum of the density on a bond between two like atoms of a non-metal or metalloid to those atoms.", "The values leave out spin–orbit coupling.", "The remaining notes are on the crystal's structure and ground state.", "Without spin–orbit coupling, the gap in r²SCAN+rVV10 of a compound of Pb, Bi or Po can be far wider than the real one, as it is in PbTe and Bi₂Te₃.", "With spin–orbit coupling a gap in r²SCAN+rVV10 is usually too narrow, so it needn't be nearer the real one than the gap without."], "caution": "The crystal's structure or ground state is in some doubt; see the notes after the results.", "structure": {"cell": {"a": 9.821, "b": 4.073, "c": 13.677}, "sites": [["Bi", "4c", 0.0224, 0.25, 0.1474], ["In", "4c", 0.1523, 0.25, 0.5446], ["Se", "4c", -0.0003, 0.25, 0.3822], ["Se", "4c", 0.1634, 0.25, 0.9716], ["Se", "4c", 0.3023, 0.25, 0.7094]], "relaxed_in": "r²SCAN+rVV10", "starting_structure": "a calculated one from the Alexandria database"}, "values": {"mean_charges_e": {"Bi": 1.12, "In": 1.23, "Se": -0.78}, "charges_of_unlike_sites_e": {"Se1": -0.83, "Se2": -0.83, "Se3": -0.69}, "mean_basin_volumes_Å3": {"Bi": 25.9, "In": 16.9, "Se": 31.3}}, "ground_state": {"method": "r²SCAN+rVV10", "program": "our DFT code", "energy_above_hull_meV_per_atom": 0, "magnetic_order": "none"}, "notes_on_the_results": {"notes": ["The remaining notes are on the crystal's structure and ground state.", "The ground state's band edges weren't searched for again with spin–orbit coupling, so its gap with that may be too wide."]}, "run_times": {"this_property": ["Our DFT code, r²SCAN+rVV10 single point with Bader charges (20 atoms, 72 k-points): 25 s on 16 vCPUs (AMD EPYC)."]}}